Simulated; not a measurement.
{"material": "amorphous Ge₁₀Te₉₀ oxide", "nominal_atomic_percent": {"Ge": 3.33, "O": 66.67, "Te": 30.0}, "how_its_cells_were_made": "The learned potential PET-MAD-S 1.6 cooled 6 melts of about 100 atoms (starting temperature 2700 to 3300 K) at 60 to 72 K/ps, with its pressure corrected to DFT's, to 45% of their starting temperature, and then to 300 K in a few ps. VASP, in r²SCAN+rVV10 without spin, then relaxed each glass's atoms and volume at 0 K. Springs kept the hot anions from pairing. So fast a quench leaves more disorder than a real glass has, and the composition may really crystallise or unmix.", "cell": "Number 2 of 6. One cell's values scatter about the glass's.", "atoms_in_the_cell": {"Ge": 4, "O": 68, "Te": 30}, "structure": {"method": "A learned potential's quench, last relaxed in r²SCAN+rVV10 by our DFT code.", "cubic_cell_side_angstrom": 11.71, "positions_angstrom": {"Ge": [[8.69, 2.13, 5.81], [11.67, 0.34, 1.49], [2.51, 1.19, 11.1], [4.24, 4.63, 6.93]], "O": [[5.63, 7.77, 1.83], [1.31, 3.9, 8.92], [3.36, 5.86, 7.93], [7.44, 11.63, 1.01], [0.35, 5.58, 3.82], [3.4, 1.91, 9.35], [2.87, 10.94, 7.81], [0.52, 10.4, 2.37], [6.71, 9.95, 3.27], [0.93, 0.15, 5.08], [7.87, 6.76, 6.02], [5.03, 10.74, 5.88], [1.04, 2.95, 4.61], [11.29, 1.97, 0.86], [5.23, 6.02, 6.21], [2.32, 2.91, 11.66], [3.28, 11.44, 3.2], [0.23, 8.27, 3.75], [10.34, 2.96, 8.64], [8.71, 10.8, 8.01], [9.64, 6.68, 3.98], [9.84, 8.68, 5.62], [6.09, 1.59, 2.33], [9.56, 3.96, 11.43], [3.12, 1.04, 5.41], [7.84, 0.37, 5.65], [7.34, 3.67, 9.78], [11.26, 10.64, 6.82], [10.86, 0.77, 3.05], [7.85, 2.59, 4.3], [5.02, 3.8, 11.03], [0.21, 5.27, 0.14], [3.68, 6.07, 3.0], [10.82, 10.43, 9.53], [1.2, 5.43, 6.34], [9.49, 9.5, 2.88], [3.5, 2.6, 3.57], [8.16, 6.3, 10.14], [5.95, 11.54, 10.59], [9.79, 1.2, 10.48], [7.81, 2.5, 7.42], [7.3, 9.28, 6.14], [1.03, 1.35, 9.97], [3.02, 3.35, 6.97], [1.65, 0.31, 0.77], [3.08, 5.45, 0.16], [8.53, 2.42, 1.58], [3.55, 8.44, 6.75], [6.52, 5.93, 3.69], [4.92, 3.79, 5.35], [5.0, 9.48, 9.08], [9.51, 3.77, 6.09], [7.14, 4.72, 0.74], [4.92, 10.41, 1.2], [0.38, 8.44, 8.33], [4.22, 1.41, 0.44], [2.83, 7.89, 9.51], [10.29, 1.36, 5.67], [0.72, 8.19, 11.2], [10.81, 5.64, 7.96], [5.57, 4.19, 8.07], [3.2, 11.25, 10.53], [1.82, 4.33, 2.26], [9.35, 6.46, 0.94], [5.29, 1.65, 6.9], [3.35, 8.79, 3.12], [9.2, 8.76, 11.15], [10.62, 10.89, 0.52]], "Te": [[9.44, 11.02, 10.73], [3.24, 10.33, 6.06], [7.89, 1.17, 2.83], [10.25, 9.47, 7.83], [11.23, 6.95, 4.94], [4.31, 7.7, 8.33], [1.97, 4.57, 4.23], [6.54, 5.13, 10.65], [3.8, 3.71, 0.8], [6.61, 9.51, 1.52], [6.82, 5.25, 5.38], [8.27, 8.17, 4.7], [7.07, 10.94, 6.94], [6.19, 2.45, 8.45], [9.37, 4.34, 7.93], [8.95, 4.45, 1.41], [3.09, 10.18, 1.84], [11.04, 8.92, 2.1], [1.1, 5.68, 8.17], [1.94, 1.33, 3.78], [11.08, 2.64, 10.78], [1.52, 5.98, 1.16], [4.84, 1.89, 4.93], [10.81, 11.45, 4.84], [4.79, 7.43, 3.52], [1.34, 9.19, 9.8], [6.16, 1.22, 0.23], [9.78, 7.0, 10.89], [4.53, 11.32, 9.17], [1.92, 2.22, 8.18]]}}, "density": {"method": "The volume that VASP's r²SCAN+rVV10 gave after the learned potential's quench.", "known_error": "It was 4% from the measured density (root mean square) in 45 oxide glasses and dense films.", "g_per_cm3": 5.38}, "thermal_conductivity": {"method": "Calculated by the harmonic theory of Allen and Feldman, in r²SCAN+rVV10 without spin, by our plane-wave PAW DFT code. That relaxed the cell's atoms again at its volume, to 0.003 eV/Å, and found its force constants by perturbation theory, at 500 eV and Γ. They were interpolated to 4×4×4 wavevectors, with the long-ranged forces of the Born charges. A mode's diffusivity sums its couplings to the others by the heat flux, and we gave that sum's delta function a Gaussian's standard deviation of 0.92 meV, which is four spacings of the lower half of the modes. The modes have Bose–Einstein statistics, and the structure is frozen at every temperature. Anharmonicity, the long free paths of sound waves, any electrons' heat and a film's interfaces are left out.", "known_error": "It usually reads low, and it failed its check on films. For about 55 bulk oxide glasses at room temperature, it gave a median 0.8 of the measured value, and 0.65 to 1.1 for eight in ten. About a quarter of those were measured as diffusivities, which we multiplied by our own heat capacities. For 19 oxide and nitride films the median was 0.8 too, but that range was 0.5 to 1.6, and it predicted the changes between one laboratory's films no better than assuming none. In–Zn and In–Ga–Zn oxides read 0.45 to 0.75, and no oxide of Hf or Zr could be checked. Other temperatures are nearly unchecked, and the cold values can be much lower still, as Si₃N₄'s was at 100 K.", "at_300_k_w_per_m_k": 0.471, "along_x_y_and_z_at_300_k_w_per_m_k": [0.503, 0.493, 0.415], "by_temperature_w_per_m_k": {"100 K": 0.265, "150 K": 0.341, "200 K": 0.398, "250 K": 0.44, "300 K": 0.471, "400 K": 0.511, "500 K": 0.534, "600 K": 0.548}}, "dielectric_response": {"method": "Perturbation theory in r²SCAN+rVV10 by our DFT code, on a shifted 2×2×2 mesh, with the ions' part from the harmonic modes at Γ. One soft mode can dominate that part in a cell.", "known_error": "These weren't themselves checked against measurements. In 356 oxide cells both constants were a median 2% above those of a method in VASP, whose static constant erred by about 25% against measured oxides. That one was 1.6 to 1.8 times too high for five of nine films with much La or Zr, and only 0.4 to 0.6 of the four highest measured constants, those of Nb₂O₅, SrTa₂O₆, LaLuO₃ and a bismuth borate.", "electronic_dielectric_constant": 4.41, "static_dielectric_constant": 21.5, "mean_born_charges_e": {"Ge": 4.14, "O": -2.17, "Te": 4.37}}, "run_times": ["r²SCAN+rVV10 relaxation, perturbation theory with a field and Allen–Feldman sums in our DFT code (102 atoms): 815 s on 16 vCPUs (AMD EPYC)."]}